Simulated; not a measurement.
{"formula": "C14H14BrNO", "space_group": "P-1", "property": "refractive index and optical absorption", "method": {"name": "r²SCAN+rVV10 by independent particles, moved to HSE06's gap, without excitons, local fields, phonons or spin–orbit coupling", "program": "dft", "known_error": "In our tests on three crystals of molecules or rare-gas atoms the refractive index was 6 to 9% too high, partly because their relaxed cells are denser than the measured ones."}, "notes": ["Local fields, which are strong in a molecule or a molecular ion, would lower the index most along its bonds, and can halve the birefringence, though they hardly changed a carbonate's.", "The onsets rest on HSE06's gap, which is too narrow in such crystals, and leave out excitons, which lower a real edge and so take back much of that error, or reverse it. In our two tests, that gap lay 0.3 and 0.4 eV above the measured edge of absorption.", "Coordinates of k are in the reciprocal axes of the conventional cell.", "The remaining notes are on the crystal's structure and ground state.", "In a crystal of molecules, the gap in r²SCAN+rVV10 was typically 35 to 45% narrower than by G₀W₀ in our tests."], "caution": "The crystal's structure or ground state is in some doubt; see the notes after the results.", "structure": {"cell": {"a": 7.983, "b": 8.804, "c": 9.576, "alpha": 66.94, "beta": 74.68, "gamma": 79.09}, "sites": [["C", "2i", 0.0035, 0.2121, 0.1713], ["C", "2i", -0.0071, 0.5986, 0.7041], ["C", "2i", 0.0608, 0.3494, 0.167], ["C", "2i", 0.1004, 0.691, 0.5738], ["C", "2i", 0.1573, 1.0215, 0.6956], ["C", "2i", 0.1598, 0.8365, 0.566], ["C", "2i", 0.2589, 0.1248, 0.5648], ["C", "2i", 0.2669, 0.9357, 0.4347], ["C", "2i", 0.3014, 0.2763, 0.5609], ["C", "2i", 0.319, 0.0804, 0.4293], ["C", "2i", 0.4007, 0.3754, 0.429], ["C", "2i", 0.428, 0.1843, 0.2973], ["C", "2i", 0.4706, 0.3286, 0.2965], ["C", "2i", 0.4118, 0.5607, 0.8383], ["H", "2i", 0.054, 0.5124, 0.2891], ["H", "2i", 0.0394, 0.1665, 0.0769], ["H", "2i", 0.1093, 1.0478, 0.8013], ["H", "2i", 0.1498, 0.4169, 0.0633], ["H", "2i", 0.1421, 0.6602, 0.4699], ["H", "2i", 0.2558, 0.3079, 0.6642], ["H", "2i", 0.3059, 0.8979, 0.3346], ["H", "2i", 0.3232, 0.0646, 0.9707], ["H", "2i", 0.3156, 0.5225, 0.799], ["H", "2i", 0.4311, 0.4936, 0.4219], ["H", "2i", 0.3458, 0.6205, 0.9213], ["H", "2i", 0.4668, 0.1852, 0.901], ["H", "2i", 0.4776, 0.1482, 0.1965], ["H", "2i", 0.5129, 0.5538, 0.1034], ["O", "2i", 0.3433, 0.1805, 0.9109], ["N", "2i", 0.1067, 0.8821, 0.6971], ["Br", "2i", 0.2254, 0.8013, 0.1182]], "relaxed_in": "r²SCAN+rVV10", "starting_structure": "a measured one from the Crystallography Open Database"}, "values": {"refractive_index_at_long_wavelengths": 1.96, "electronic_permittivity": 3.82, "refractive_index_at_589_nm": 2.11, "refractive_index_at_589_nm_by_polarisation": {"at 34° from a": 1.61, "at 24° from c": 2.06, "at 39° from b": 2.55}, "birefringence_at_long_wavelengths": 0.719, "birefringence_at_589_nm": 0.935, "abbe_number": 6.1, "onset_of_direct_absorption_at_1_per_μm_eV": 2.82, "onset_above_band_gap_eV": 0.09, "onset_of_direct_absorption_at_10_per_μm_eV": 2.89, "direct_absorption_at_589_nm_per_μm": 0, "efficiency_of_an_ideal_solar_cell_0.5_μm_thick_by_direct_absorption_percent": 6.5}, "ground_state": {"method": "r²SCAN+rVV10", "program": "dft", "energy_above_hull_meV_per_atom": 166, "magnetic_order": "none"}, "notes_on_the_results": {"notes": ["Every transition is moved up by 0.60 eV, which makes the least direct gap 2.82 eV, as in HSE06. The band gap in HSE06 is 2.73 eV, and without phonons nothing is absorbed between the two.", "The transition across r²SCAN+rVV10's least direct gap, at a point near k = (0.29, 0.49, −0.03), is weak: its Kane energy 2|p|²/m is 0.22 eV, as a mean over polarisations. The first transition at that point whose mean Kane energy is 1 eV or more lies 0.80 eV higher. But absorption is strong just above that gap, so the transition across the least direct gap doesn't describe the edge.", "Some polarisation reaches 1 per μm at 2.82 eV, and at 3.13 eV all of them do, a spread of 0.31 eV. The first polarisation lies at 25° from b and the last at 26° from a, 83° apart.", "Up to 10 eV, the mean ε₂, smoothed by 0.1 eV, has 6 peaks, of which the lowest in energy and the most prominent are 1.9 at 3.1 eV, 8.2 at 3.7 eV, 4.0 at 4.7 eV and 2.2 at 8.8 eV.", "Sunlight (AM1.5G) offers 3.7 mA/cm² above the band gap of 2.73 eV, of which a film 500 nm thick on a mirror, with no reflection at its front, absorbs 2.9 by direct transitions. With only the radiative loss of a perfect absorber with that gap, a film's efficiency would be 6.5%.", "The remaining notes are on the crystal's structure and ground state.", "The crystal's relaxation moved far from the starting structure.", "Its volume ends 7% smaller and its cell's b ends 8% shorter than in the measured structure from which it began. The calculation leaves out thermal and zero-point expansion."]}, "run_times": {"this_property": ["HSE06 single point with band energies (62 atoms, 18 k-points, bands at 7 k-points): 48 s on 32 vCPUs (Intel Xeon).", "r²SCAN+rVV10 single point with independent-particle optics (62 atoms, 36 k-points, 235 bands, k·p interpolation between the k-points): 32 s on 16 vCPUs (AMD EPYC).", "r²SCAN+rVV10 single point with independent-particle optics (62 atoms, 36 k-points, 1 k-point for the optics, 80 empty bands): 36 s on 16 vCPUs (Intel Xeon).", "Together these used 44 vCPU-minutes."]}}